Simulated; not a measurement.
{"material": "amorphous SiO₂/largely crystalline HfO₂ with an oxide layer of 75% Po and 25% Ga", "family": "dipole layers between amorphous silica and largely crystalline hafnia", "design": {"dopant": "Po", "codopant": "Ga", "share": 25}, "added_cations_1e14_per_cm2": {"Ga": 1.81, "Po": 5.44}, "method": "Learned potentials made this structure. NEP89 quenched the two films, and PET-MAD relaxed them, and then, with every mass set to 25 u, melted the middle of the stack at 5000 K, held it at 3200 K for 4.5 ps, cooled it to 1400 K in 9 ps and then to 100 K, and relaxed it. r²SCAN at 500 eV (PAW, Γ point, dipole correction) then relaxed it for up to 12 steps, towards 0.12 eV/Å. Atoms tagged 0 stayed where the potentials put them, and those tagged 2 moved as one body. The undoped stacks' and crystalline oxides' values were calculated beforehand in the DFT code, with the same PAW files. A threshold shift is the vacuum step of a blank, which is the same stack with a layer of HfO₂, less this stack's.", "check_against_measurements": "This method missed its check: for six elements, differences between mean shifts were 0.32 V off, where 0.25 was allowed and predicting no change gives 0.44. That supports a large change's direction, and not its size. The other quantities are unchecked. No measured shift was compared for Ga. No measured shift was compared for Po.", "limits": "There is no silicon channel, gate metal or fixed charge, and the layer was put at the interface by hand. The potentials have no explicit long-range electrostatics. PET-MAD's energies favour large dipoles more than r²SCAN's do, so it probably exaggerates differences between layers. The slab's free faces can set its gap. The melt's height is fixed by an assumed volume for each oxide, which the added thickness mostly repeats.", "note": "This is one small glass. Its step scatters from glass to glass by 0.6 to 1.2 V, depending on the layer, so only the mean of many is a prediction. A state's shares are as the DFT code divides it among the atoms, and another division would give other shares.", "zero_of_the_shifts": "The blank only adds HfO₂ to HfO₂, which should shift nothing, yet its vacuum step lies 0.26 ± 0.05 V from that of the stack with no layer, for an unknown cause. So the zero of these shifts is unsure by about that much, and those from the blank were mostly more negative than the measured ones.", "threshold_shift_of_all_cells_V": {"mean": -0.705, "standard_error": 0.066, "cells": 123, "mean_from_the_stack_with_no_layer": -0.446}, "r2SCAN": {"vacuum_step_hafnia_less_silica_eV": -0.98, "slab_gap_eV": 2.612, "highest_filled_state_shares": {"Si": 0.0, "O": 0.9, "Hf": 0.04, "Po": 0.06, "Ga": 0.0}, "lowest_empty_state_shares": {"Si": 0.0, "O": 0.43, "Hf": 0.05, "Po": 0.52, "Ga": 0.0}, "threshold_shift_V": -0.5, "largest_force_left_eV_per_angstrom": 0.425, "dopants": {"Ga": {"effective_coordination_number": 4.42, "oxygen_bond_angstrom": 1.882, "share_of_its_oxygens_on_Si": 0.25, "share_of_its_oxygens_on_Hf": 0.5}, "Po": {"effective_coordination_number": 3.95, "oxygen_bond_angstrom": 2.101, "share_of_its_oxygens_on_Si": 0.19, "share_of_its_oxygens_on_Hf": 0.57}}, "Si_O_Si_bridges": 45, "oxygens_on_one_Si": 6, "O_O_bonds": 0}, "structure_from_the_learned_potentials": {"cell_angstrom": [10.5, 10.5, 29.0], "elements": "Si O Si O O O O O O Si O O Si O O O Si O O O Si O O O Si O O O O O Si O Si Si Si Si Si Si O O O O O Si Si O O O Si O O Si O Si Si O O Si O Si O O O O Si O O O O O Si O O Hf O O O O O O O O Hf Hf O Hf O O Hf O O O O O O O O O Hf Hf Hf Hf Hf Hf Hf O Hf O O O O O Hf Hf Hf Hf O O O Hf O O O Hf O O O Hf O O O O O Hf Hf O O O O Hf O Hf O O O O Po O O Ga O O Po O O Po Po Po O O O O O Ga O Po O", "tags": "00101001100001000111111100000101000011100011011011010110011001000110111021122122111211212121211222121211122111121121221122221122221212211212122111111111111111111111111", "positions_angstrom": [[4.132, 8.754, 5.741], [2.688, 8.373, 5.04], [10.099, 9.239, 12.42], [7.721, 10.191, 6.102], [5.351, 5.132, 19.994], [3.812, 10.216, 6.349], [1.936, 1.716, 5.86], [4.549, 2.534, 10.069], [1.664, 6.588, 11.885], [5.612, 3.394, 6.453], [0.353, 2.418, 7.949], [10.269, 0.332, 6.456], [8.254, 7.881, 8.277], [9.295, 2.555, 10.146], [8.756, 3.938, 7.712], [3.432, 5.638, 8.159], [9.342, 2.672, 8.543], [2.204, 1.663, 10.63], [1.002, 4.049, 11.033], [7.017, 3.484, 10.447], [2.075, 8.076, 11.375], [5.251, 5.213, 10.202], [9.849, 1.653, 14.877], [1.254, 6.056, 9.406], [0.407, 1.832, 6.411], [3.043, 1.366, 8.129], [9.001, 9.326, 8.26], [4.945, 4.82, 6.03], [0.233, 7.231, 5.361], [0.735, 8.993, 11.286], [9.237, 6.753, 5.799], [2.868, 7.944, 9.927], [8.638, 3.799, 6.085], [2.546, 6.866, 8.784], [3.883, 5.871, 6.604], [1.753, 7.31, 5.887], [0.787, 5.618, 10.878], [8.023, 2.45, 11.182], [4.207, 10.396, 10.268], [9.83, 2.774, 5.584], [2.514, 5.866, 5.709], [5.71, 3.415, 8.057], [9.616, 0.268, 12.574], [1.844, 2.84, 11.703], [7.04, 8.724, 5.883], [8.771, 2.743, 12.636], [5.468, 9.858, 12.634], [8.46, 1.379, 8.065], [5.612, 3.684, 9.671], [2.029, 2.035, 16.267], [4.424, 7.41, 6.629], [8.482, 6.956, 11.216], [5.634, 8.903, 5.079], [5.606, 6.253, 11.432], [9.901, 1.725, 13.263], [9.16, 6.843, 7.422], [8.917, 5.226, 5.372], [3.518, 1.322, 9.729], [7.989, 7.368, 9.743], [3.354, 1.25, 6.561], [6.888, 8.104, 7.405], [0.892, 2.206, 12.87], [7.098, 3.296, 5.788], [4.581, 2.198, 6.049], [8.854, 0.055, 7.215], [3.609, 1.144, 17.905], [3.184, 8.854, 12.241], [1.863, 7.658, 7.506], [0.756, 10.339, 18.325], [7.196, 6.242, 11.869], [4.56, 9.268, 11.431], [8.114, 7.74, 5.137], [9.198, 1.619, 23.906], [4.379, 2.2, 16.343], [0.075, 4.972, 19.986], [6.389, 1.617, 23.957], [9.199, 5.122, 23.904], [0.133, 1.749, 19.87], [1.459, 3.368, 22.145], [3.954, 8.618, 23.907], [2.824, 8.692, 20.185], [1.938, 5.037, 16.51], [9.658, 10.387, 19.841], [10.493, 10.366, 23.533], [5.987, 8.865, 15.976], [4.226, 10.411, 19.638], [3.949, 1.624, 23.902], [8.063, 3.208, 18.335], [7.826, 1.619, 22.434], [1.151, 8.481, 16.376], [3.99, 6.867, 21.948], [4.062, 3.901, 15.12], [9.205, 8.62, 23.907], [5.814, 10.297, 18.355], [2.867, 6.721, 18.313], [3.946, 5.122, 23.908], [6.388, 5.117, 23.958], [3.984, 3.375, 21.948], [4.183, 3.467, 19.856], [5.243, 6.868, 23.533], [6.854, 8.63, 18.754], [2.578, 5.119, 22.432], [9.327, 3.353, 19.845], [9.435, 6.807, 19.832], [4.208, 6.938, 19.845], [6.709, 3.369, 22.144], [10.496, 6.868, 23.529], [0.301, 6.801, 18.292], [5.578, 7.027, 18.248], [3.485, 9.154, 17.784], [0.22, 3.326, 17.731], [9.235, 3.367, 21.95], [1.556, 5.188, 18.636], [1.669, 1.679, 18.461], [7.826, 5.119, 22.433], [1.53, 8.414, 18.495], [9.238, 10.367, 21.949], [1.14, 5.119, 23.955], [8.36, 10.275, 18.273], [7.027, 1.446, 18.476], [1.139, 1.617, 23.96], [6.395, 8.62, 23.959], [6.712, 10.367, 22.141], [5.239, 3.369, 23.531], [2.836, 1.442, 20.27], [5.449, 1.898, 19.734], [6.714, 6.87, 22.147], [5.246, 10.367, 23.532], [1.462, 10.369, 22.145], [3.989, 10.365, 21.95], [8.102, 8.622, 20.33], [9.239, 6.87, 21.947], [4.321, 6.916, 15.533], [2.582, 8.62, 22.433], [2.575, 1.619, 22.434], [0.104, 8.571, 20.027], [2.824, 5.252, 20.354], [1.465, 6.87, 22.139], [4.552, 0.722, 14.965], [10.489, 3.367, 23.533], [5.794, 2.815, 13.102], [7.831, 8.619, 22.434], [1.146, 8.617, 23.956], [6.726, 5.535, 15.994], [8.148, 1.522, 20.317], [4.704, 4.228, 17.623], [0.708, 3.418, 15.745], [4.91, 5.76, 12.809], [8.57, 7.776, 15.433], [3.788, 5.321, 16.331], [8.104, 5.129, 20.29], [9.722, 5.941, 11.147], [6.396, 0.971, 13.501], [5.366, 8.654, 20.154], [6.259, 2.025, 16.727], [9.943, 9.268, 15.698], [3.905, 9.085, 15.806], [6.696, 5.24, 18.209], [2.57, 3.454, 18.697], [0.248, 8.836, 13.856], [7.191, 1.091, 11.496], [8.111, 6.993, 18.309], [3.088, 3.472, 12.414], [4.47, 4.06, 13.343], [8.828, 8.294, 12.073], [6.572, 7.147, 14.878], [5.268, 7.824, 11.035]]}, "structure_after_r2SCAN": {"cell_angstrom": [10.5, 10.5, 29.0], "elements": "Si O Si O O O O O O Si O O Si O O O Si O O O Si O O O Si O O O O O Si O Si Si Si Si Si Si O O O O O Si Si O O O Si O O Si O Si Si O O Si O Si O O O O Si O O O O O Si O O Hf O O O O O O O O Hf Hf O Hf O O Hf O O O O O O O O O Hf Hf Hf Hf Hf Hf Hf O Hf O O O O O Hf Hf Hf Hf O O O Hf O O O Hf O O O Hf O O O O O Hf Hf O O O O Hf O Hf O O O O Po O O Ga O O Po O O Po Po Po O O O O O Ga O Po O", "tags": "00101001100001000111111100000101000011100011011011010110011001000110111021122122111211212121211222121211122111121121221122221122221212211212122111111111111111111111111", "positions_angstrom": [[4.132, 8.754, 5.741], [2.688, 8.373, 5.04], [10.182, 9.324, 12.202], [7.721, 10.191, 6.102], [5.534, 5.458, 19.652], [3.812, 10.216, 6.349], [1.936, 1.716, 5.86], [4.483, 2.681, 10.062], [1.697, 6.611, 11.898], [5.612, 3.394, 6.453], [0.353, 2.418, 7.949], [10.269, 0.332, 6.456], [8.254, 7.881, 8.277], [9.26, 2.596, 10.139], [8.756, 3.938, 7.712], [3.432, 5.638, 8.159], [9.342, 2.672, 8.543], [2.195, 1.699, 10.637], [1.037, 4.082, 11.049], [7.003, 3.582, 10.421], [2.156, 8.073, 11.337], [5.314, 5.355, 10.084], [9.731, 1.27, 14.625], [1.243, 6.096, 9.421], [0.407, 1.832, 6.411], [3.043, 1.366, 8.129], [9.001, 9.326, 8.26], [4.945, 4.82, 6.03], [0.233, 7.231, 5.361], [0.807, 8.949, 11.098], [9.237, 6.753, 5.799], [2.98, 7.893, 9.922], [8.638, 3.799, 6.085], [2.546, 6.866, 8.784], [3.883, 5.871, 6.604], [1.753, 7.31, 5.887], [0.808, 5.646, 10.897], [7.961, 2.503, 11.152], [4.24, 10.51, 10.3], [9.83, 2.774, 5.584], [2.514, 5.866, 5.709], [5.71, 3.415, 8.057], [9.69, 0.355, 12.072], [1.867, 2.868, 11.722], [7.04, 8.724, 5.883], [8.764, 2.756, 12.596], [5.471, 9.957, 12.724], [8.46, 1.379, 8.065], [5.604, 3.78, 9.642], [1.985, 2.27, 15.968], [4.424, 7.41, 6.629], [8.519, 6.97, 11.206], [5.634, 8.903, 5.079], [5.624, 6.399, 11.325], [9.884, 1.649, 13.045], [9.16, 6.843, 7.422], [8.917, 5.226, 5.372], [3.521, 1.4, 9.731], [8.015, 7.354, 9.737], [3.354, 1.25, 6.561], [6.888, 8.104, 7.405], [0.877, 2.268, 12.891], [7.098, 3.296, 5.788], [4.581, 2.198, 6.049], [8.854, 0.055, 7.215], [3.638, 1.231, 17.514], [3.228, 8.895, 12.21], [1.863, 7.658, 7.506], [0.869, 10.585, 17.938], [7.197, 6.323, 11.865], [4.627, 9.392, 11.461], [8.114, 7.74, 5.137], [9.334, 1.879, 23.507], [4.404, 2.546, 16.137], [0.207, 5.238, 19.698], [6.525, 1.877, 23.557], [9.335, 5.381, 23.504], [0.252, 1.976, 19.565], [1.595, 3.628, 21.745], [4.09, 8.878, 23.508], [2.947, 8.863, 19.816], [1.837, 5.287, 16.11], [9.756, 10.634, 19.457], [10.629, 10.626, 23.134], [6.062, 9.193, 15.718], [4.35, 10.626, 19.247], [4.085, 1.884, 23.503], [8.187, 3.496, 17.874], [7.962, 1.878, 22.034], [1.544, 8.842, 16.025], [4.126, 7.127, 21.548], [4.024, 4.26, 14.999], [9.341, 8.88, 23.507], [5.956, 10.581, 18.031], [3.113, 6.745, 17.773], [4.082, 5.381, 23.508], [6.524, 5.377, 23.558], [4.12, 3.635, 21.548], [4.389, 3.824, 19.468], [5.379, 7.128, 23.134], [6.998, 8.898, 18.334], [2.714, 5.379, 22.032], [9.439, 3.61, 19.438], [9.598, 7.088, 19.456], [4.389, 7.195, 19.433], [6.845, 3.628, 21.744], [10.632, 7.128, 23.129], [0.525, 7.04, 17.953], [5.762, 7.29, 17.85], [3.705, 9.247, 17.567], [0.34, 3.642, 17.564], [9.371, 3.627, 21.55], [1.642, 5.358, 18.33], [1.792, 1.921, 18.194], [7.962, 5.378, 22.033], [1.694, 8.671, 18.117], [9.374, 10.627, 21.55], [1.275, 5.379, 23.555], [8.509, 10.563, 17.832], [7.158, 1.727, 18.028], [1.275, 1.877, 23.561], [6.531, 8.88, 23.559], [6.848, 10.627, 21.742], [5.374, 3.628, 23.132], [2.965, 1.686, 19.885], [5.576, 2.244, 19.234], [6.85, 7.13, 21.747], [5.382, 10.626, 23.132], [1.598, 10.629, 21.745], [4.125, 10.625, 21.551], [8.242, 8.922, 19.921], [9.375, 7.13, 21.547], [4.309, 7.263, 15.225], [2.717, 8.879, 22.034], [2.711, 1.879, 22.034], [0.242, 8.847, 19.632], [2.95, 5.508, 19.944], [1.601, 7.13, 21.74], [4.459, 1.179, 14.634], [10.625, 3.627, 23.134], [5.924, 3.13, 13.079], [7.966, 8.878, 22.035], [1.282, 8.877, 23.557], [7.009, 6.012, 15.632], [8.252, 1.809, 19.884], [4.946, 4.523, 17.314], [0.726, 3.711, 15.552], [4.796, 5.949, 12.62], [8.621, 8.412, 15.13], [3.794, 5.738, 16.185], [8.238, 5.382, 19.859], [9.739, 5.932, 11.178], [6.302, 1.216, 13.529], [5.521, 8.892, 19.77], [6.323, 2.227, 16.272], [10.2, 9.724, 15.506], [3.909, 9.262, 15.546], [6.913, 5.52, 17.802], [2.835, 3.685, 18.174], [0.372, 9.183, 13.662], [7.071, 1.198, 11.483], [8.316, 7.29, 17.919], [3.1, 3.45, 12.479], [4.496, 4.265, 13.234], [8.92, 8.31, 12.033], [6.807, 7.642, 14.556], [5.381, 7.997, 10.978]]}, "run_times": ["melt and quench of 2 cells with the learned potential PET-MAD, 64 runs (167 atoms): 2,151 to 11,276 s each on 4 vCPUs (AMD EPYC, Intel Xeon).", "r²SCAN relaxation, 127 runs (167 atoms): 520 to 3,984 s each on 16 vCPUs (AMD EPYC, Intel Xeon).", "HSE06 single point, 4 runs (167 atoms): 663 to 1,108 s each on 16 vCPUs (AMD EPYC, Intel Xeon)."]}